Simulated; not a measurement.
{"formula": "Cs2LiPO4", "space_group": "Cmc2_1", "property": "Bader charges", "method": {"name": "r²SCAN, with Bader's analysis of the density", "program": "our DFT code", "known_error": "In our tests on over 100 crystals, our DFT code's and VASP's mean charges of an element differed by 0.01 e in the median, and by about 0.3 e at most, in perchlorates, where our DFT code's match a calculation with all the electrons."}, "notes": ["A Bader charge is not an oxidation state: in a salt it's usually smaller, and in an alloy it also counts how the atoms share the space.", "Our own script averages the atoms' charges, and gives any maximum of the density on a bond between two like atoms of a non-metal or metalloid to those atoms.", "The remaining notes are on the crystal's structure and ground state.", "The gap in r²SCAN is typically 20 to 30% too narrow, by our tests."], "structure": {"cell": {"a": 5.831, "b": 12.094, "c": 8.043}, "sites": [["Cs", "4a", 0, 0.0746, 0], ["Cs", "4a", 0, 0.3962, 0.1411], ["Li", "4a", 0, 0.209, 0.4114], ["P", "4a", 0, 0.2957, 0.697], ["O", "4a", 0, 0.1705, 0.6522], ["O", "4a", 0, 0.358, 0.5282], ["O", "8b", 0.2177, 0.3253, 0.7976]], "relaxed_in": "r²SCAN", "starting_structure": "a calculated one from the Open Quantum Materials Database"}, "values": {"mean_charges_e": {"Cs": 0.87, "Li": 0.9, "P": 3.84, "O": -1.62}, "mean_basin_volumes_Å3": {"Cs": 33.5, "Li": 3.1, "P": 2.9, "O": 17.2}}, "ground_state": {"method": "r²SCAN", "program": "our DFT code", "energy_above_hull_meV_per_atom": 0, "magnetic_order": "none"}, "run_times": {"this_property": ["Our DFT code, r²SCAN single point with Bader charges (16 atoms, 160 k-points): 32 s on 4 vCPUs (AMD EPYC)."]}}